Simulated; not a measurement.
{"formula": "Sc2FePdC", "space_group": "P4/mmm", "property": "altermagnetism and spin splitting", "method": {"name": "r²SCAN", "program": "dft", "known_error": "Its classing of a given order agreed with a second analysis for all 137 antiferromagnets in our tests, so it is as sure as the calculated order and structure."}, "notes": ["In the calculated order, spins are opposed in all of the Fe–Fe pairs at 3.65 Å and in none at 4.56 Å. The real crystal's pattern can be another.", "The remaining notes are on the crystal's structure and ground state.", "r²SCAN puts the magnetic metals Cr, Fe and Co too low in energy beside many of their compounds, so one that has been made can seem unstable, most of all where that element is among its competing phases.", "r²SCAN can give a metal moments that are too large, or that the real one lacks, and can choose the wrong order."], "values": {"is_altermagnet": false, "largest_spin_moment_within_a_sphere_μB": 1.9}, "structure": {"cell": {"a": 4.561, "c": 3.651}, "sites": [["Sc", "2e", 0, 0.5, 0.5], ["Fe", "1a", 0, 0, 0], ["Pd", "1c", 0.5, 0.5, 0], ["C", "1b", 0, 0, 0.5]], "relaxed_in": "r²SCAN", "starting_structure": "a calculated one from the Alexandria database"}, "ground_state": {"method": "r²SCAN", "program": "dft", "energy_above_hull_meV_per_atom": 50, "magnetic_order": "antiferromagnetic"}, "notes_on_the_results": {"notes": ["It isn't an altermagnet, since a translation takes one spin's atoms to the other's, which makes the two spins' bands the same at every k-point. None of the orders that were searched is one."]}}